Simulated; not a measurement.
{"formula": "NiZn", "space_group": "P4/mmm", "property": "electric field gradients and quadrupole couplings", "method": {"name": "r²SCAN", "program": "our DFT code", "known_error": "In our tests on 74 crystals, 83 quadrupole couplings of various elements lay typically 10% from the measured ones, and within 25% four times in five, though small ones can be far off."}, "notes": ["The gradients are for atoms at rest. Vzz is the tensor's principal value of largest size. A coupling is the size of eQVzz/h, for the isotope's tabulated quadrupole moment Q (Stone, IAEA, INDC(NDS)-0833, 2021).", "The gradient at Ni is less sure than the known error says. In our repeats of gradients over 0.3 × 10²¹ V/m² that passed our other checks, our DFT code's and VASP's sizes differed by over a quarter at 17 of 48 sites of Ni and 12 of 44 of Ir, against 4% of all others.", "The remaining notes are on the crystal's structure and ground state.", "A real form can lie above another if it is made at high pressure or temperature. DFT can also misrank two forms, as r²SCAN puts rutile above anatase, and hcp Co above bcc."], "caution": "Some of these results are doubtful; see the notes after them.", "values": {"sites": {"Ni": {"Vzz_1e21_V_per_m2": 0.12, "asymmetry": 0.0, "isotope": "61Ni", "quadrupole_coupling_size_MHz": 0.473, "highest_NQR_line_MHz": 0.236}, "Zn": {"Vzz_1e21_V_per_m2": 0.36, "asymmetry": 0.0, "Vzz_axis": "along c (towards a neighbouring Zn)", "isotope": "67Zn", "quadrupole_coupling_size_MHz": 1.07, "highest_NQR_line_MHz": 0.32}}}, "structure": {"cell": {"a": 2.898, "c": 2.753}, "sites": [["Ni", "1a", 0, 0, 0], ["Zn", "1d", 0.5, 0.5, 0.5]], "relaxed_in": "r²SCAN", "starting_structure": "a calculated one from the Open Quantum Materials Database"}, "ground_state": {"method": "r²SCAN", "program": "our DFT code", "energy_above_hull_meV_per_atom": 11, "magnetic_order": "none"}, "notes_on_the_results": {"notes": ["At Ni, a coarser mesh of k-points may change the gradient by up to a quarter, or by 0.04 × 10²¹ V/m² where it is small.", "The remaining notes are on the crystal's structure and ground state.", "The crystal's relaxation began in space group Pmma with 4 atoms in the primitive cell, and ended within 0.03 Å of the higher symmetry of space group P4/mmm.", "The crystal lies 11 meV per atom above another structure of this formula, one from the Materials Project in space group P4/mmm too, with much the same sites.", "The lower structure of this formula is probably the crystal itself, calculated on other k-points, so the energy above the hull may be only their error."]}, "run_times": {"this_property": ["Our DFT code, r²SCAN single point with electric field gradients, 2 runs (2 atoms): 19 s (16,464 k-points) and 71 s (41,876 k-points) on 4 vCPUs (Intel Xeon)."]}}